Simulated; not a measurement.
{"series": "on several surfaces: first Hf(NEtMe)₄ binds at X–H and loses NEtMe as HNEtMe; and in this step the grafted group loses NEtMe as HNEtMe to another X–H", "what_changes": "the surface", "about": "These values are gathered from the members' own records, and the series may have further members that aren't given here. A pair of members is compared in the methods that have both. The methods disagree on it if two put it in opposite orders, each by more than any stated margin, and it's otherwise too close to tell if one is within that margin. Signs are counted likewise. A percentage is null where the mean size is within the margin. Agreement between methods doesn't show that they're right.", "quantities": [{"quantity": "the barrier from the lowest earlier minimum on the surface to the saddle, in eV", "methods_and_checks": ["Plane-wave PAW DFT on slabs in the DFT code, with no zero-point terms. A learned potential proposed the structures, r²SCAN+rVV10 converged them, and any other method is a single point on those. This sort of step missed our check against measurements. Against 4 measured apparent activation energies, of silanes with silica's OH and of water with Al–CH₃, with zero-point terms added, r²SCAN+rVV10 was off by 0.27 eV on average (31% of their mean size), and too low in 2. On the same structures the error was 0.26 eV (30%) in HSE06-D3(BJ), 0.28 eV (33%) in rev-vdW-DF2, 0.48 eV (56%) in RPBE. Of 5 differences over 0.3 eV between those cases, r²SCAN+rVV10 had the right sign in 3, and was off by 0.45 eV (55%) on average. One reference was measured in supercritical CO₂, and one is our slope through two measured rates. No barrier of a metal precursor, or on a nitride, was checked. As a rough test of energies, one molecule's ligand exchanges in r²SCAN+rVV10 released this share of a whole cycle's measured heat, which includes the film's condensation: 72% for Al₂O₃. RPBE has no dispersion term, so can put a state that dispersion binds, as it does a large adsorbed molecule, far too high. The methods' agreement is therefore also counted without it."], "members": [{"member": "Si(100)-(2×1), with one OH and one H on each dimer, and every OH on the same side of the row", "note": "Its own record lists a doubt. Its step draws two distant sites together, and its energies may be far lower at a closer pair.", "r²SCAN+rVV10": 0.18, "HSE06-D3(BJ)": 0.21, "rev-vdW-DF2": 0.19, "RPBE": 0.32, "ωB97M-V": 0.2}, {"member": "amorphous HfO₂ with 6.7 OH per nm²", "note": "Its own record lists a doubt. It lies at whichever site of one amorphous patch its own search chose, so a difference from another member can be that of their sites.", "r²SCAN+rVV10": 0.26, "HSE06-D3(BJ)": 0.28, "rev-vdW-DF2": 0.18, "RPBE": -0.01, "ωB97M-V": 0.44}, {"member": "amorphous InGaZnO₄ with 6.9 OH per nm²", "note": "Its value was withheld."}, {"member": "amorphous SiO₂ with 4.1 OH per nm²", "note": "Its own record lists a doubt. Its step draws two distant sites together, and its energies may be far lower at a closer pair. Its first exchange was kept to paired silanols, and so may be at another site than that exchange's own record has. It lies at whichever site of one amorphous patch its own search chose, so a difference from another member can be that of their sites.", "r²SCAN+rVV10": 0.16, "HSE06-D3(BJ)": 0.15, "rev-vdW-DF2": 0.1, "RPBE": 0.16, "ωB97M-V": 0.26}, {"member": "amorphous Ta₂O₅ with 4.7 OH per nm²", "note": "Its own record lists a doubt. Its step draws two distant sites together, and its energies may be far lower at a closer pair. It lies at whichever site of one amorphous patch its own search chose, so a difference from another member can be that of their sites.", "r²SCAN+rVV10": 0.08, "HSE06-D3(BJ)": 0.08, "rev-vdW-DF2": 0.08, "RPBE": 0.08, "ωB97M-V": 0.09}, {"member": "hydroxylated hexagonal La₂O₃(0001), with 10.0 OH per nm²", "r²SCAN+rVV10": 0.24, "HSE06-D3(BJ)": 0.26, "rev-vdW-DF2": 0.29, "RPBE": 0.47, "ωB97M-V": 0.28}, {"member": "hydroxylated monoclinic HfO₂(-111), with 2.3 terminal OH and 2.3 bridging OH per nm²", "note": "Its own record lists a doubt. Its largest rise ends at a product far above its lowest.", "r²SCAN+rVV10": 1.16, "HSE06-D3(BJ)": 1.22, "rev-vdW-DF2": 1.03, "RPBE": 0.92, "ωB97M-V": 1.28}, {"member": "hydroxylated monoclinic HfO₂(001), with 7.6 bridging OH per nm²", "r²SCAN+rVV10": 0.48, "HSE06-D3(BJ)": 0.44, "rev-vdW-DF2": 0.41, "RPBE": 0.28, "ωB97M-V": 0.61}, {"member": "hydroxylated monoclinic ZrO₂(-111), with 4.5 bridging OH per nm²", "note": "Its own record lists a doubt. Its largest rise ends at a product far above its lowest.", "r²SCAN+rVV10": 1.15, "HSE06-D3(BJ)": 1.22, "rev-vdW-DF2": 1.03, "RPBE": 0.69, "ωB97M-V": 1.35}, {"member": "hydroxylated monoclinic ZrO₂(001), with 7.5 bridging OH per nm²", "r²SCAN+rVV10": 0.42, "HSE06-D3(BJ)": 0.39, "rev-vdW-DF2": 0.37, "RPBE": 0.25, "ωB97M-V": 0.54}, {"member": "hydroxylated α-Al₂O₃(0001), with 15.3 bridging OH per nm²", "note": "Its own record lists a doubt. Its largest rise ends at a product far above its lowest.", "r²SCAN+rVV10": 0.01, "HSE06-D3(BJ)": 0.02, "rev-vdW-DF2": -0.02, "RPBE": 0.12, "ωB97M-V": 0.09}, {"member": "α-cristobalite SiO₂(101) with 4.9 single silanols per nm²", "r²SCAN+rVV10": 0.03, "HSE06-D3(BJ)": 0.05, "rev-vdW-DF2": 0.05, "RPBE": 0.08, "ωB97M-V": 0.07}, {"member": "β-Si₃N₄(0001) with 6.0 NH₂ and 6.0 NH per nm²", "r²SCAN+rVV10": 0.63, "HSE06-D3(BJ)": 0.62, "rev-vdW-DF2": 0.63, "RPBE": 0.94, "ωB97M-V": 0.7}], "agreement": {"margin": 0.03, "all methods but RPBE": {"on_each_member's_sign": {"agree": 10, "disagree": 0, "too_close_to_tell": 2}, "on_each_pair's_order": {"agree": 57, "disagree": 2, "too_close_to_tell": 7}}, "all methods": {"on_each_member's_sign": {"agree": 9, "disagree": 0, "too_close_to_tell": 3}, "on_each_pair's_order": {"agree": 46, "disagree": 15, "too_close_to_tell": 5}}, "HSE06-D3(BJ) against r²SCAN+rVV10": {"on_each_member's_sign": {"agree": 10, "disagree": 0, "too_close_to_tell": 2}, "on_each_pair's_order": {"agree": 61, "disagree": 0, "too_close_to_tell": 5}, "mean_difference": 0.0117, "mean_absolute_difference_as_percent_of_the_mean_size": 6.7, "mean_absolute_difference_in_changes_between_members_as_percent_of_their_mean_size": 8.7}, "rev-vdW-DF2 against r²SCAN+rVV10": {"on_each_member's_sign": {"agree": 10, "disagree": 0, "too_close_to_tell": 2}, "on_each_pair's_order": {"agree": 59, "disagree": 0, "too_close_to_tell": 7}, "mean_difference": -0.0383, "mean_absolute_difference_as_percent_of_the_mean_size": 12.9, "mean_absolute_difference_in_changes_between_members_as_percent_of_their_mean_size": 15.3}, "ωB97M-V against r²SCAN+rVV10": {"on_each_member's_sign": {"agree": 10, "disagree": 0, "too_close_to_tell": 2}, "on_each_pair's_order": {"agree": 59, "disagree": 0, "too_close_to_tell": 7}, "mean_difference": 0.0925, "mean_absolute_difference_as_percent_of_the_mean_size": 23.1, "mean_absolute_difference_in_changes_between_members_as_percent_of_their_mean_size": 16.4}, "RPBE against r²SCAN+rVV10": {"on_each_member's_sign": {"agree": 9, "disagree": 0, "too_close_to_tell": 3}, "on_each_pair's_order": {"agree": 48, "disagree": 11, "too_close_to_tell": 7}, "mean_difference": -0.0417, "mean_absolute_difference_as_percent_of_the_mean_size": 45.4, "mean_absolute_difference_in_changes_between_members_as_percent_of_their_mean_size": 61.7}}}, {"quantity": "the largest rise on the whole way from the reactants to the products, any desorption included, in eV", "methods_and_checks": ["Plane-wave PAW DFT on slabs in the DFT code, with no zero-point terms. A learned potential proposed the structures, r²SCAN+rVV10 converged them, and any other method is a single point on those. This sort of step missed our check against measurements. Against 4 measured apparent activation energies, of silanes with silica's OH and of water with Al–CH₃, with zero-point terms added, r²SCAN+rVV10 was off by 0.27 eV on average (31% of their mean size), and too low in 2. On the same structures the error was 0.26 eV (30%) in HSE06-D3(BJ), 0.28 eV (33%) in rev-vdW-DF2, 0.48 eV (56%) in RPBE. Of 5 differences over 0.3 eV between those cases, r²SCAN+rVV10 had the right sign in 3, and was off by 0.45 eV (55%) on average. One reference was measured in supercritical CO₂, and one is our slope through two measured rates. No barrier of a metal precursor, or on a nitride, was checked. As a rough test of energies, one molecule's ligand exchanges in r²SCAN+rVV10 released this share of a whole cycle's measured heat, which includes the film's condensation: 72% for Al₂O₃. RPBE has no dispersion term, so can put a state that dispersion binds, as it does a large adsorbed molecule, far too high. The methods' agreement is therefore also counted without it."], "members": [{"member": "Si(100)-(2×1), with one OH and one H on each dimer, and every OH on the same side of the row", "note": "Its own record lists a doubt. Its step draws two distant sites together, and its energies may be far lower at a closer pair.", "r²SCAN+rVV10": 0.95, "HSE06-D3(BJ)": 0.9, "rev-vdW-DF2": 0.87, "RPBE": 0.32, "ωB97M-V": 1.03}, {"member": "amorphous HfO₂ with 6.7 OH per nm²", "note": "Its own record lists a doubt. It lies at whichever site of one amorphous patch its own search chose, so a difference from another member can be that of their sites.", "r²SCAN+rVV10": 1.16, "HSE06-D3(BJ)": 1.12, "rev-vdW-DF2": 1.03, "RPBE": 0.03, "ωB97M-V": 1.16}, {"member": "amorphous InGaZnO₄ with 6.9 OH per nm²", "note": "Its value was withheld."}, {"member": "amorphous SiO₂ with 4.1 OH per nm²", "note": "Its own record lists a doubt. Its step draws two distant sites together, and its energies may be far lower at a closer pair. Its first exchange was kept to paired silanols, and so may be at another site than that exchange's own record has. It lies at whichever site of one amorphous patch its own search chose, so a difference from another member can be that of their sites.", "r²SCAN+rVV10": 0.62, "HSE06-D3(BJ)": 0.53, "rev-vdW-DF2": 0.53, "RPBE": 0.16, "ωB97M-V": 0.69}, {"member": "amorphous Ta₂O₅ with 4.7 OH per nm²", "note": "Its own record lists a doubt. Its step draws two distant sites together, and its energies may be far lower at a closer pair. It lies at whichever site of one amorphous patch its own search chose, so a difference from another member can be that of their sites.", "r²SCAN+rVV10": 0.96, "HSE06-D3(BJ)": 0.92, "rev-vdW-DF2": 0.83, "RPBE": 0.08, "ωB97M-V": 1.07}, {"member": "hydroxylated hexagonal La₂O₃(0001), with 10.0 OH per nm²", "r²SCAN+rVV10": 0.86, "HSE06-D3(BJ)": 0.84, "rev-vdW-DF2": 0.69, "RPBE": 0.47, "ωB97M-V": 0.96}, {"member": "hydroxylated monoclinic HfO₂(-111), with 2.3 terminal OH and 2.3 bridging OH per nm²", "note": "Its own record lists a doubt. Its largest rise ends at a product far above its lowest.", "r²SCAN+rVV10": 1.58, "HSE06-D3(BJ)": 1.6, "rev-vdW-DF2": 1.32, "RPBE": 0.92, "ωB97M-V": 1.75}, {"member": "hydroxylated monoclinic HfO₂(001), with 7.6 bridging OH per nm²", "r²SCAN+rVV10": 1.27, "HSE06-D3(BJ)": 1.23, "rev-vdW-DF2": 1.1, "RPBE": 0.28, "ωB97M-V": 1.42}, {"member": "hydroxylated monoclinic ZrO₂(-111), with 4.5 bridging OH per nm²", "note": "Other bonds changed too, so its value isn't this step's."}, {"member": "hydroxylated monoclinic ZrO₂(001), with 7.5 bridging OH per nm²", "r²SCAN+rVV10": 1.35, "HSE06-D3(BJ)": 1.32, "rev-vdW-DF2": 1.17, "RPBE": 0.25, "ωB97M-V": 1.5}, {"member": "hydroxylated α-Al₂O₃(0001), with 15.3 bridging OH per nm²", "note": "Its own record lists a doubt. Its largest rise ends at a product far above its lowest.", "r²SCAN+rVV10": 1.02, "HSE06-D3(BJ)": 0.95, "rev-vdW-DF2": 0.92, "RPBE": 0.12, "ωB97M-V": 1.08}, {"member": "α-cristobalite SiO₂(101) with 4.9 single silanols per nm²", "r²SCAN+rVV10": 0.34, "HSE06-D3(BJ)": 0.21, "rev-vdW-DF2": 0.21, "RPBE": 0.08, "ωB97M-V": 0.42}, {"member": "β-Si₃N₄(0001) with 6.0 NH₂ and 6.0 NH per nm²", "r²SCAN+rVV10": 0.63, "HSE06-D3(BJ)": 0.62, "rev-vdW-DF2": 0.63, "RPBE": 0.94, "ωB97M-V": 0.7}], "agreement": {"margin": 0.03, "all methods but RPBE": {"on_each_member's_sign": {"agree": 11, "disagree": 0}, "on_each_pair's_order": {"agree": 52, "disagree": 1, "too_close_to_tell": 2}}, "all methods": {"on_each_member's_sign": {"agree": 10, "disagree": 0, "too_close_to_tell": 1}, "on_each_pair's_order": {"agree": 26, "disagree": 24, "too_close_to_tell": 5}}, "HSE06-D3(BJ) against r²SCAN+rVV10": {"on_each_member's_sign": {"agree": 11, "disagree": 0}, "on_each_pair's_order": {"agree": 52, "disagree": 0, "too_close_to_tell": 3}, "mean_difference": -0.0455, "mean_absolute_difference_as_percent_of_the_mean_size": 5.0, "mean_absolute_difference_in_changes_between_members_as_percent_of_their_mean_size": 10.8}, "rev-vdW-DF2 against r²SCAN+rVV10": {"on_each_member's_sign": {"agree": 11, "disagree": 0}, "on_each_pair's_order": {"agree": 53, "disagree": 0, "too_close_to_tell": 2}, "mean_difference": -0.131, "mean_absolute_difference_as_percent_of_the_mean_size": 13.4, "mean_absolute_difference_in_changes_between_members_as_percent_of_their_mean_size": 17.8}, "ωB97M-V against r²SCAN+rVV10": {"on_each_member's_sign": {"agree": 11, "disagree": 0}, "on_each_pair's_order": {"agree": 52, "disagree": 0, "too_close_to_tell": 3}, "mean_difference": 0.0945, "mean_absolute_difference_as_percent_of_the_mean_size": 9.7, "mean_absolute_difference_in_changes_between_members_as_percent_of_their_mean_size": 13.2}, "RPBE against r²SCAN+rVV10": {"on_each_member's_sign": {"agree": 10, "disagree": 0, "too_close_to_tell": 1}, "on_each_pair's_order": {"agree": 27, "disagree": 23, "too_close_to_tell": 5}, "mean_difference": -0.645, "mean_absolute_difference_as_percent_of_the_mean_size": 71.8, "mean_absolute_difference_in_changes_between_members_as_percent_of_their_mean_size": 115.2}}}, {"quantity": "the reaction energy, in eV", "methods_and_checks": ["Plane-wave PAW DFT on slabs in the DFT code, with no zero-point terms. A learned potential proposed the structures, r²SCAN+rVV10 converged them, and any other method is a single point on those. This sort of step missed our check against measurements. Against 4 measured apparent activation energies, of silanes with silica's OH and of water with Al–CH₃, with zero-point terms added, r²SCAN+rVV10 was off by 0.27 eV on average (31% of their mean size), and too low in 2. On the same structures the error was 0.26 eV (30%) in HSE06-D3(BJ), 0.28 eV (33%) in rev-vdW-DF2, 0.48 eV (56%) in RPBE. Of 5 differences over 0.3 eV between those cases, r²SCAN+rVV10 had the right sign in 3, and was off by 0.45 eV (55%) on average. One reference was measured in supercritical CO₂, and one is our slope through two measured rates. No barrier of a metal precursor, or on a nitride, was checked. As a rough test of energies, one molecule's ligand exchanges in r²SCAN+rVV10 released this share of a whole cycle's measured heat, which includes the film's condensation: 72% for Al₂O₃. RPBE has no dispersion term, so can put a state that dispersion binds, as it does a large adsorbed molecule, far too high. The methods' agreement is therefore also counted without it."], "members": [{"member": "Si(100)-(2×1), with one OH and one H on each dimer, and every OH on the same side of the row", "note": "Its own record lists a doubt. Its step draws two distant sites together, and its energies may be far lower at a closer pair.", "r²SCAN+rVV10": -0.13, "HSE06-D3(BJ)": -0.15, "rev-vdW-DF2": -0.15, "RPBE": -0.95, "ωB97M-V": -0.12}, {"member": "amorphous HfO₂ with 6.7 OH per nm²", "note": "Its own record lists a doubt. It lies at whichever site of one amorphous patch its own search chose, so a difference from another member can be that of their sites.", "r²SCAN+rVV10": 0.62, "HSE06-D3(BJ)": 0.57, "rev-vdW-DF2": 0.43, "RPBE": -1.07, "ωB97M-V": 0.77}, {"member": "amorphous InGaZnO₄ with 6.9 OH per nm²", "note": "Its own record lists a doubt. Its step draws two distant sites together, and its energies may be far lower at a closer pair. Its path starts with a bond already parted, so its barrier may be only a later part's. Its largest rise ends at a product far above its lowest. It lies at whichever site of one amorphous patch its own search chose, so a difference from another member can be that of their sites.", "r²SCAN+rVV10": 0.92, "HSE06-D3(BJ)": 1.0, "rev-vdW-DF2": 0.9, "RPBE": 0.34}, {"member": "amorphous SiO₂ with 4.1 OH per nm²", "note": "Its own record lists a doubt. Its step draws two distant sites together, and its energies may be far lower at a closer pair. Its first exchange was kept to paired silanols, and so may be at another site than that exchange's own record has. It lies at whichever site of one amorphous patch its own search chose, so a difference from another member can be that of their sites.", "r²SCAN+rVV10": -0.06, "HSE06-D3(BJ)": -0.1, "rev-vdW-DF2": -0.12, "RPBE": -0.84, "ωB97M-V": -0.07}, {"member": "amorphous Ta₂O₅ with 4.7 OH per nm²", "note": "Its own record lists a doubt. Its step draws two distant sites together, and its energies may be far lower at a closer pair. It lies at whichever site of one amorphous patch its own search chose, so a difference from another member can be that of their sites.", "r²SCAN+rVV10": -0.22, "HSE06-D3(BJ)": -0.3, "rev-vdW-DF2": -0.28, "RPBE": -1.5, "ωB97M-V": -0.26}, {"member": "hydroxylated hexagonal La₂O₃(0001), with 10.0 OH per nm²", "note": "In RPBE another of its products lies lower.", "r²SCAN+rVV10": 0.26, "HSE06-D3(BJ)": 0.3, "rev-vdW-DF2": 0.15, "RPBE": -0.83, "ωB97M-V": 0.35}, {"member": "hydroxylated monoclinic HfO₂(-111), with 2.3 terminal OH and 2.3 bridging OH per nm²", "note": "Its own record lists a doubt. Its largest rise ends at a product far above its lowest.", "r²SCAN+rVV10": 1.03, "HSE06-D3(BJ)": 1.04, "rev-vdW-DF2": 0.78, "RPBE": -0.52, "ωB97M-V": 1.07}, {"member": "hydroxylated monoclinic HfO₂(001), with 7.6 bridging OH per nm²", "r²SCAN+rVV10": 0.43, "HSE06-D3(BJ)": 0.35, "rev-vdW-DF2": 0.27, "RPBE": -1.0, "ωB97M-V": 0.61}, {"member": "hydroxylated monoclinic ZrO₂(-111), with 4.5 bridging OH per nm²", "note": "Its own record lists a doubt. Its largest rise ends at a product far above its lowest.", "r²SCAN+rVV10": 0.69, "HSE06-D3(BJ)": 0.76, "rev-vdW-DF2": 0.44, "RPBE": -1.18, "ωB97M-V": 0.78}, {"member": "hydroxylated monoclinic ZrO₂(001), with 7.5 bridging OH per nm²", "r²SCAN+rVV10": 0.38, "HSE06-D3(BJ)": 0.31, "rev-vdW-DF2": 0.22, "RPBE": -1.15, "ωB97M-V": 0.56}, {"member": "hydroxylated α-Al₂O₃(0001), with 15.3 bridging OH per nm²", "note": "Its own record lists a doubt. Its largest rise ends at a product far above its lowest.", "r²SCAN+rVV10": 0.18, "HSE06-D3(BJ)": 0.12, "rev-vdW-DF2": 0.07, "RPBE": -1.06, "ωB97M-V": 0.29}, {"member": "α-cristobalite SiO₂(101) with 4.9 single silanols per nm²", "r²SCAN+rVV10": -0.28, "HSE06-D3(BJ)": -0.35, "rev-vdW-DF2": -0.35, "RPBE": -1.35, "ωB97M-V": -0.26}, {"member": "β-Si₃N₄(0001) with 6.0 NH₂ and 6.0 NH per nm²", "r²SCAN+rVV10": 0.34, "HSE06-D3(BJ)": 0.24, "rev-vdW-DF2": 0.24, "RPBE": -0.72, "ωB97M-V": 0.37}], "agreement": {"margin": 0.03, "all methods but RPBE": {"on_each_member's_sign": {"agree": 13, "disagree": 0}, "on_each_pair's_order": {"agree": 70, "disagree": 2, "too_close_to_tell": 6}}, "all methods": {"on_each_member's_sign": {"agree": 5, "disagree": 8}, "on_each_pair's_order": {"agree": 48, "disagree": 26, "too_close_to_tell": 4}}, "HSE06-D3(BJ) against r²SCAN+rVV10": {"on_each_member's_sign": {"agree": 13, "disagree": 0}, "on_each_pair's_order": {"agree": 76, "disagree": 1, "too_close_to_tell": 1}, "mean_difference": -0.0285, "mean_absolute_difference_as_percent_of_the_mean_size": 13.9, "mean_absolute_difference_in_changes_between_members_as_percent_of_their_mean_size": 13.7}, "rev-vdW-DF2 against r²SCAN+rVV10": {"on_each_member's_sign": {"agree": 13, "disagree": 0}, "on_each_pair's_order": {"agree": 73, "disagree": 1, "too_close_to_tell": 4}, "mean_difference": -0.12, "mean_absolute_difference_as_percent_of_the_mean_size": 28.2, "mean_absolute_difference_in_changes_between_members_as_percent_of_their_mean_size": 18.2}, "ωB97M-V against r²SCAN+rVV10": {"on_each_member's_sign": {"agree": 12, "disagree": 0}, "on_each_pair's_order": {"agree": 63, "disagree": 0, "too_close_to_tell": 3}, "mean_difference": 0.0708, "mean_absolute_difference_as_percent_of_the_mean_size": 20.6, "mean_absolute_difference_in_changes_between_members_as_percent_of_their_mean_size": 18.7}, "RPBE against r²SCAN+rVV10": {"on_each_member's_sign": {"agree": 5, "disagree": 8}, "on_each_pair's_order": {"agree": 50, "disagree": 25, "too_close_to_tell": 3}, "mean_difference": -1.23, "mean_absolute_difference_as_percent_of_the_mean_size": 288.6, "mean_absolute_difference_in_changes_between_members_as_percent_of_their_mean_size": 89.9}}}]}